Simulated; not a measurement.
{"title": "The residual resistivity of Al3Ti (D022) with Cl on sites of Al, 6.2 for each 100 of all its sites, which is 8% of its Al sites", "composition, at.%": {"Ti": 25.0, "Al": 68.8, "Cl": 6.2}, "the perfect crystal": "Al3Ti (D022), I4/mmm (139)", "series": ["The residual resistivity of Al3Ti (D022) with Cl on sites of Al", "The residual resistivity of Al3Ti (D022) with defects, about 6 for each 100 of all the crystal's sites", "The residual resistivity of aluminides with Cl on sites of Al, about 6 for each 100 of all the crystal's sites"], "method": "The Kubo–Greenwood formula, summed by our own script on the levels and velocities of plane-wave PAW DFT in VASP 6.6.1, in r²SCAN, PBEsol and LDA, all on structures that PBEsol relaxed at 400 eV on 2×2×2 k-points. Each method has one self-consistent run on each cell, on 8 other inequivalent k-points, at 400 eV, with a Gaussian smearing of 0.1 eV and the PBE PAW datasets Al, Cl and Ti_pv. The runs have no spin, and no moments were tried. A periodic cell conducts perfectly by itself, so each one's conductivity, as a mean over directions, was summed with an added scattering rate η of 0.1 to 0.5 eV (a Lorentzian's half width), and fitted to 1/(ρ + aη) + cη. The result is the cells' mean ρ, and the extrapolation is our own. The atoms are at rest, so it leaves out phonons, as well as grain boundaries, surfaces, spin–orbit coupling and localisation beyond the cell.", "structures found by": "Three supercells of different shapes each had 48 Ti and 144 Al sites. In each, 12 random Al atoms were replaced by Cl. Each cell was shaken and relaxed on the learned potential PET-MAD, and PBEsol then relaxed its atoms and its cell. The disorder is frozen in, and wasn't annealed. We didn't calculate whether the crystal would hold so much, or would hold it in this form, so a real film may instead have other defects, clusters or a second phase.", "our tests": "We compared about 680 of our results with about 3 defects for each 100 sites, in PBEsol, with the dilute limit by another method and program, which they needn't match exactly. In hosts with ample carriers, about 530 defects with no spin gave a median of 0.99 times that limit, with four fifths between 0.78 and 1.22 times, and all between 0.3 and 2.5. Another 70 weak scatterers, whose limit is under 5 µΩ·cm, gave 0.8 to 2.3 times, and 34 that were run with spin 0.2 to 1.9. In semimetals and other hosts with few carriers, 46 gave 0.1 to 3.3 times. That leaves out the cases that we call unresolved and ten whose guests lay in another place, and no larger amount was compared. The functionals share these errors, so their spread is no bound on them.", "lab check": "This method narrowly passed its lab check on crystals. r²SCAN (or PBEsol, for three with moments) was off by a factor of 1.32 on average, where our limit for passing is 1.35, against the measured residual resistivities of 21 crystals with 2 to 26% of vacancies or solutes. It gave 0.6 to 1.3 times the measured value, but 3.5 times for one nitride whose perfect crystal is unstable. It put in the right order all ten pairs that differ only in amount, and whose measured values differ by over 20%. None had interstitials or exchanged atoms, and none was of NiAl, TiN, Ru, Mo, Rh or Ir.", "results": {"r²SCAN": {"the residual resistivity, in µΩ·cm": 166, "the same from each cell alone, µΩ·cm": [174, 178, 145], "the same from η of 0.2 to 0.6 eV, µΩ·cm": 173, "the same for the perfect crystal, which should give zero, µΩ·cm": 2.1, "states at the Fermi level, per eV and atom": 0.4, "the perfect crystal's states there": 0.4}, "PBEsol": {"the residual resistivity, in µΩ·cm": 164, "the same from each cell alone, µΩ·cm": [170, 173, 149], "the same from η of 0.2 to 0.6 eV, µΩ·cm": 171, "the same for the perfect crystal, which should give zero, µΩ·cm": 2.6, "states at the Fermi level, per eV and atom": 0.44, "the perfect crystal's states there": 0.42}, "LDA": {"the residual resistivity, in µΩ·cm": 164, "the same from each cell alone, µΩ·cm": [170, 173, 149], "the same from η of 0.2 to 0.6 eV, µΩ·cm": 171, "the same for the perfect crystal, which should give zero, µΩ·cm": 2.7, "states at the Fermi level, per eV and atom": 0.45, "the perfect crystal's states there": 0.43}}, "the methods' range, as % of their mean": 1, "the resistivity over the number of defects for each 100 of all the sites, µΩ·cm": {"r²SCAN": 27, "PBEsol": 26, "LDA": 26}, "each element's rough share of the states at the Fermi level within the atoms' spheres, in r²SCAN, %": {"Ti": 86, "Al": 11, "Cl": 4}, "the relaxed cells, in PBEsol": {"density, g/cm³": 3.44, "the perfect crystal's density, g/cm³": 3.43, "swelling over the perfect crystal with as many sites, % by volume (unsure by 0.5 points or more)": 1.6, "the largest principal strain of any cell against the perfect crystal, at equal volumes, % (unsure by up to 2 points)": 1.2, "rms move of the atoms from their sites, Å": 0.16, "shortest and typical distance from an atom of the first element to the nearest of the second, Å": {"Cl–Cl": [2.81, 3.08], "Cl–Ti": [2.38, 2.5], "Cl–Al": [2.53, 2.72], "Ti–Ti": [3.24, 3.74], "Ti–Al": [2.61, 2.69], "Al–Al": [2.58, 2.68]}}, "the first cell": {"vectors, Å": [[-7.631, 7.652, -8.664], [3.831, 11.465, 8.638], [11.468, 3.849, -8.663]], "atoms, Å": [["Al", 3.82, 11.5, -13.01], ["Al", 3.88, 13.39, -15.17], ["Al", -5.67, 7.64, -6.5], ["Al", -1.87, 9.49, -8.47], ["Al", 0.11, 9.5, -10.68], ["Al", -3.89, 7.63, -4.16], ["Al", -3.86, 9.61, -6.53], ["Al", 9.53, 9.57, -8.67], ["Al", -1.93, 7.65, -2.13], ["Al", 0.02, 5.72, -2.14], ["Al", 0.07, 7.71, -4.04], ["Al", 0.1, 9.61, -6.51], ["Al", 1.95, 7.69, -6.53], ["Al", 1.97, 9.62, -8.62], ["Al", 1.94, 11.54, -10.73], ["Al", 3.79, 9.61, -10.85], ["Al", 11.48, 7.67, -4.42], ["Al", 11.47, 9.59, -6.57], ["Al", 1.9, 3.84, 2.12], ["Al", 1.92, 5.71, -0.05], ["Al", 1.95, 7.66, -2.15], ["Al", 3.77, 5.74, -2.22], ["Al", 3.81, 7.6, -4.36], ["Al", 3.83, 9.54, -6.49], ["Al", 5.72, 7.67, -6.5], ["Al", 5.74, 9.48, -8.82], ["Al", 5.72, 11.5, -10.83], ["Al", 7.65, 9.54, -10.82], ["Al", -3.79, 11.5, -4.4], ["Al", 3.82, 5.71, 2.03], ["Al", -1.88, 11.47, -6.51], ["Al", -1.84, 13.51, -8.56], ["Al", 5.68, 7.56, -2.22], ["Al", 0.14, 13.57, -10.76], ["Al", 7.66, 7.59, -4.38], ["Al", 7.67, 9.5, -6.51], ["Al", 9.59, 7.66, -6.51], ["Al", 1.97, 13.47, -8.64], ["Al", 2.03, 15.36, -10.87], ["Al", 3.83, 13.43, -10.9], ["Al", 9.53, 13.43, -8.69], ["Al", -1.89, 11.5, -2.19], ["Al", 0.0, 9.62, -2.15], ["Al", 0.0, 11.49, -4.34], ["Al", 0.05, 13.41, -6.5], ["Al", 1.97, 11.52, -6.52], ["Al", 11.5, 11.5, -4.48], ["Al", 0.0, 9.56, 2.08], ["Al", 1.89, 7.65, 2.0], ["Al", 1.91, 9.58, -0.07], ["Al", 1.93, 11.48, -2.21], ["Al", 3.84, 9.55, -2.23], ["Al", 3.81, 11.46, -4.38], ["Al", 3.78, 13.5, -6.5], ["Al", 5.75, 13.54, -8.9], ["Al", 5.74, 15.34, -11.01], ["Al", 7.68, 13.46, -10.87], ["Al", 13.37, 11.52, -2.25], ["Al", -3.76, 13.36, -2.22], ["Al", 3.8, 9.59, 2.03], ["Al", 5.76, 7.67, 2.06], ["Al", 5.64, 9.58, 0.05], ["Al", 5.63, 11.52, -2.26], ["Al", 7.65, 11.49, -4.44], ["Al", 7.7, 13.47, -6.53], ["Al", 9.54, 11.49, -6.57], ["Al", 0.01, 15.32, -4.35], ["Al", 7.59, 9.58, 2.11], ["Al", 1.9, 15.38, -6.49], ["Al", 2.04, 17.31, -8.51], ["Al", 9.66, 11.51, -2.3], ["Al", 11.46, 9.6, -2.34], ["Al", -1.91, 13.38, 0.0], ["Al", -1.85, 15.28, -2.09], ["Al", 0.02, 13.39, -2.19], ["Al", 11.49, 15.27, -4.44], ["Al", -0.03, 13.35, 2.14], ["Al", 1.92, 11.49, 2.11], ["Al", 1.93, 13.43, -0.04], ["Al", 1.9, 15.31, -2.23], ["Al", 3.76, 13.43, -2.26], ["Al", 3.81, 15.33, -4.33], ["Al", 3.88, 17.23, -6.42], ["Al", 5.74, 15.26, -6.43], ["Al", 13.4, 13.41, -0.04], ["Al", 13.46, 15.23, -2.22], ["Al", -3.76, 17.19, -2.1], ["Al", 3.83, 11.44, 4.29], ["Al", 3.85, 13.39, 2.14], ["Al", 5.7, 11.49, 2.15], ["Al", 5.61, 13.42, -0.28], ["Al", 5.75, 15.32, -2.25], ["Al", 7.63, 13.35, -2.26], ["Al", 7.65, 15.3, -4.36], ["Al", 7.66, 17.22, -6.42], ["Al", 9.57, 15.33, -6.52], ["Al", -1.87, 17.17, 0.02], ["Al", -1.93, 19.1, -2.16], ["Al", -0.01, 17.21, -2.22], ["Al", 7.51, 11.48, 4.46], ["Al", 9.68, 13.32, -0.29], ["Al", 9.51, 15.24, -2.26], ["Al", 11.53, 13.43, -2.28], ["Al", 3.95, 19.16, -4.14], ["Al", 11.47, 13.35, 1.99], ["Al", 5.72, 19.19, -6.42], ["Al", 7.65, 7.67, -12.93], ["Al", -3.91, 5.63, -6.39], ["Al", 1.82, 15.16, 2.24], ["Al", 1.93, 19.21, -2.22], ["Al", 3.85, 17.21, -2.24], ["Al", 9.66, 5.75, -8.52], ["Al", -1.89, 3.83, -2.14], ["Al", -0.03, 1.87, -2.12], ["Al", -0.02, 3.72, -4.11], ["Al", 5.81, 15.15, 2.15], ["Al", 5.8, 17.2, -0.12], ["Al", 1.99, 7.64, -10.8], ["Al", 7.69, 17.2, -2.22], ["Al", 7.62, 19.17, -4.36], ["Al", 7.68, 21.06, -6.53], ["Al", 9.52, 19.1, -6.5], ["Al", -5.7, 9.56, -8.66], ["Al", 1.94, 3.79, -2.15], ["Al", -3.86, 9.52, -10.82], ["Al", 3.79, 3.77, -4.35], ["Al", 3.79, 5.7, -6.49], ["Al", 5.75, 3.8, -6.58], ["Al", 5.62, 5.73, -8.53], ["Al", 5.66, 7.7, -10.88], ["Al", 7.66, 5.77, -6.57], ["Al", 9.58, 3.82, -6.56], ["Cl", -1.87, 11.53, -10.39], ["Cl", -1.88, 7.63, -5.92], ["Cl", 5.77, 11.57, -6.96], ["Cl", 5.78, 17.24, -8.67], ["Cl", 3.85, 7.66, 4.27], ["Cl", 7.62, 9.64, -1.91], ["Cl", 7.71, 13.38, 1.48], ["Cl", 1.86, 19.21, -5.87], ["Cl", 2.08, 17.38, 0.28], ["Cl", 0.17, 5.5, -6.15], ["Cl", 11.46, 17.14, -1.8], ["Cl", -0.16, 11.43, -12.81], ["Ti", -3.77, 19.09, -0.02], ["Ti", -1.8, 9.61, -12.97], ["Ti", -3.74, 7.58, -8.68], ["Ti", -1.85, 5.74, -4.35], ["Ti", -0.02, 7.59, -8.68], ["Ti", 1.8, 9.71, -13.0], ["Ti", 0.0, 3.83, -0.03], ["Ti", 1.87, 5.7, -4.36], ["Ti", 3.82, 7.66, -8.67], ["Ti", 5.72, 9.58, -12.98], ["Ti", -3.74, 11.47, -8.72], ["Ti", 5.8, 5.61, -4.35], ["Ti", 7.64, 7.59, -8.7], ["Ti", 1.9, 13.35, -13.02], ["Ti", -1.91, 9.57, -4.35], ["Ti", 0.01, 11.52, -8.69], ["Ti", -0.01, 7.66, -0.06], ["Ti", 1.9, 9.56, -4.37], ["Ti", 3.91, 11.55, -8.66], ["Ti", 5.76, 13.42, -13.03], ["Ti", 2.0, 5.82, 4.27], ["Ti", 3.81, 7.63, -0.05], ["Ti", 5.74, 9.5, -4.33], ["Ti", 7.59, 11.52, -8.69], ["Ti", 7.69, 7.78, -0.07], ["Ti", 9.58, 9.58, -4.41], ["Ti", -1.95, 13.47, -4.39], ["Ti", 0.01, 11.5, -0.04], ["Ti", 1.91, 13.42, -4.37], ["Ti", 3.94, 15.45, -8.7], ["Ti", 2.02, 9.47, 4.26], ["Ti", 3.82, 11.5, -0.06], ["Ti", 5.72, 13.39, -4.36], ["Ti", 7.59, 15.41, -8.69], ["Ti", 5.66, 9.47, 4.29], ["Ti", 7.59, 11.47, -0.11], ["Ti", 9.57, 13.39, -4.39], ["Ti", 4.02, 19.04, -8.77], ["Ti", 0.03, 15.31, 0.0], ["Ti", 1.91, 17.27, -4.31], ["Ti", 1.92, 13.34, 4.32], ["Ti", 3.75, 15.44, 0.01], ["Ti", 5.75, 17.22, -4.36], ["Ti", 7.58, 19.06, -8.7], ["Ti", 5.67, 13.36, 4.34], ["Ti", 7.64, 15.26, -0.09], ["Ti", 9.56, 17.22, -4.35], ["Ti", 11.46, 15.33, -0.06]]}, "run_times": ["relaxations with the learned potential PET-MAD, and not DFT, 4 runs (192 atoms): 29 to 59 s each on 4 vCPUs (AMD EPYC, Intel Xeon).", "PBEsol relaxation, in VASP, 5 runs (192 atoms): 343 to 3,612 s each on 32 vCPUs (AMD EPYC, Intel Xeon).", "r²SCAN single point with optical matrix elements, in VASP, 6 runs (192 atoms): 886 to 4,469 s each on 32 vCPUs (AMD EPYC, Intel Xeon).", "PBEsol single point with optical matrix elements, in VASP, 6 runs (192 atoms): 822 to 2,049 s each on 32 vCPUs (AMD EPYC, Intel Xeon).", "LDA single point with optical matrix elements, in VASP, 6 runs (192 atoms): 709 to 2,727 s each on 32 vCPUs (AMD EPYC, Intel Xeon)."]}